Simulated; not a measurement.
{"formula": "FrRb2As", "space_group": "Cmcm", "property": "optical response and colour of a metal", "method": {"name": "r²SCAN+rVV10", "program": "dft", "known_error": "In our tests on 21 metals, its reflectance near 633 nm missed the measured one by 4 percentage points in the median, but by 19 to 28 in copper, TiN and AuAl₂, and in an earlier test by 38 in VN."}, "notes": ["The spectrum is that of independent particles, without local fields or spin–orbit coupling. The free electrons' damping isn't calculated, but taken as 0.1 eV. The transitions between bands are smeared by 0.1 eV, and their lifetimes, which would smooth peaks and dips, are left out.", "A reflectance is a flat surface's at normal incidence, and the colour is that of its mirror reflection in daylight. They and ε are means over polarisations. The film is free-standing and has that mean ε, and the sunlight is AM1.5G. The sphere is far smaller than the wavelength, and a value for a range is a mean over photon energy.", "The remaining notes are on the crystal's structure and ground state.", "Nearly all the compounds of Fr from which the hull is built are copies of like elements' compounds, so a missing competing phase is likelier than usual."], "caution": "Some of these results are doubtful; see the notes after them.", "values": {"unscreened_plasma_energy_of_free_electrons_eV": null, "polarisation_of_plasmon_and_onset": "none, as they are those of the mean ε", "lowest_plasmon_eV": null, "interband_onset_eV": null, "reflectance_percent": {"450 nm": 25, "550 nm": 23, "633 nm": 28, "650 nm": 28}, "permittivity_at_633_nm": {"ε1": 4.5, "ε2": 6.2}, "interband_ε2": {"0.5 eV": 2.8, "0.75 eV": 4.6, "1 eV": 4.8, "1.25 eV": 5.2, "1.5 eV": 6.1, "2 eV": 6.3, "3 eV": 4.5, "5 eV": 2.6}, "colour_CIELAB": {"L*": 57, "a*": 6, "b*": 0, "C*": 6}, "sunlight_absorbed_by_an_opaque_piece_percent": 74, "daylight_through_a_10_nm_film_percent": 59, "width_of_hyperbolic_range_eV": 0.0, "absorption_of_a_small_sphere_in_water_um2_per_um3": {"400 to 700 nm": 20, "700 to 1350 nm": 6.2}, "mean_interband_ε2_from_800_to_2500_nm": 4.9}, "structure": {"cell": {"a": 5.718, "b": 12.837, "c": 10.392}, "sites": [["Fr", "4c", 0, 0.0593, 0.25], ["Rb", "8f", 0, 0.3375, 0.0673], ["As", "4c", 0, 0.7571, 0.25]], "relaxed_in": "r²SCAN+rVV10", "starting_structure": "a guess, made by putting other elements into another crystal's structure, with its cell estimated from like compounds, by learned potentials and a fit to DFT's volumes"}, "ground_state": {"method": "r²SCAN+rVV10", "program": "dft", "energy_above_hull_meV_per_atom": 34, "magnetic_order": "none"}, "notes_on_the_results": {"notes": ["In this method it is a semimetal, whose few free carriers depend on how the Fermi level is smeared. Their plasma energy comes out about 0.7 eV (0.6 along a, 0.6 along b and 0.7 along c), which is too rough to count as a value, and the plasmon gets none either.", "Up to 8 eV, the mean ε₂ of the transitions between bands has a local peak of 6.3 at 2.0 eV. It is already over 1 at 0.3 eV, the lowest energy that is looked at, so no onset is given.", "At 633 nm, depending on the polarisation, it reflects 28% along a, 31% along b and 24% along c, a contrast of 7 points.", "Between 0.5 and 5 eV, a small sphere of it in water absorbs with its most prominent peak at 3.64 eV, where its cross-section for each volume is 40 μm² per μm³ and ε is −0.23 + 2.9i for the polarisation that absorbs most. By 5 eV that cross-section has risen further, to 71. The sphere's plasmon needs ε₁ near −3.5 and a small ε₂.", "From 4.47 eV to 5.31 eV, ε₁ is negative for one polarisation and positive for another, and that is the widest of several such stretches. But to count as hyperbolic it has to be larger in size than ε₂ in both, and no such range is 0.05 eV wide. Within that stretch it comes nearest at 5.12 eV, where ε is −0.50 + 2.4i along a, −0.41 + 2.0i along b and 1.2 + 2.4i along c.", "The remaining notes are on the crystal's structure and ground state.", "The crystal's relaxation moved far from the starting structure.", "Spin–orbit coupling takes the ground state's density of states at the Fermi level from 0.12 to 0.10 per eV per atom."]}, "run_times": {"this_property": ["r²SCAN+rVV10 single point with independent-particle optics (8 atoms, 180 k-points, 98 empty bands, k·p interpolation between the k-points): 57 min on 4 vCPUs (Intel Xeon)."]}}